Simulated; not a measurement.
{"formula": "BaIr2B2", "space_group": "I4/mmm", "property": "phonon-limited electrical resistivity", "method": {"name": "Harmonic phonons and their coupling to the electrons by linear response in PBEsol, with spin–orbit coupling, and then the Boltzmann equation, whose result our own script scales to the converged plasma energy", "program": "dft", "known_error": "In our tests on 16 heavy metals it gave 0.6 to 1.3 times the measured resistivities, and typically 0.85 times."}, "notes": ["The mesh of phonons stands for a supercell 11 Å wide. The electrons' smearing of 0.4 eV, with which the phonons were calculated, can hide a weak charge-density wave. For the sums over the Fermi surface, the phonons and their coupling were interpolated onto a much denser mesh.", "The resistivity that is given without an axis is the inverse of the conductivity's mean over directions, the mean free path is a mean too, and the plasma energy a root mean square.", "In our tests on 19 superconductors, which were without spin–orbit coupling, λ in PBEsol missed the value inferred from experiment by a factor of 1.4 on average.", "It's in PBEsol since the DFT code's linear response in r²SCAN doesn't take spin–orbit coupling."], "caution": "Some of these results are doubtful; see the notes after them.", "structure": {"cell": {"a": 3.936, "c": 11.466}, "sites": [["Ba", "2a", 0, 0, 0], ["Ir", "4d", 0, 0.5, 0.25], ["B", "4e", 0, 0, 0.3174]], "relaxed_in": "r²SCAN", "starting_structure": "a calculated one from the Materials Project"}, "values": {"resistivity_300K_microohm_cm": 25, "resistivity_by_axis_300K_microohm_cm": {"a": 22, "c": 35}, "resistivity_rise_300K_percent_per_K": 0.42, "resistivity_77K_microohm_cm": 3.1, "resistivity_of_8nm_wire_along_best_of_three_axes_300K_microohm_cm": 43, "current_weighted_mean_free_path_300K_nm": 12, "drude_lifetime_300K_fs": 19, "electronic_thermal_conductivity_by_wiedemann_franz_300K_W_per_m_K": 29, "plasma_energy_eV": 3.2, "plasma_energy_by_axis_eV": {"a": 3.4, "c": 2.7}, "root_mean_square_fermi_speed_1e6_m_per_s": 0.54, "states_of_both_spins_at_fermi_level_per_eV_per_atom": 0.23, "electron_phonon_coupling_lambda": 0.26, "transport_electron_phonon_coupling": 0.26, "phonon_energy_below_which_half_of_the_transport_coupling_lies_meV": 22, "phonon_energy_below_which_half_of_the_resistivity_at_77K_lies_meV": 12}, "ground_state": {"method": "r²SCAN", "program": "dft", "energy_above_hull_meV_per_atom": 0, "magnetic_order": "none"}, "notes_on_the_results": {"notes": ["The values aren't for the structure given, but for the one to which it relaxes again in PBEsol without spin–orbit coupling, where its volume is 2.8% smaller.", "In μΩ cm, the resistivity is 1207 times the transport coupling, λ_tr, over the square of the plasma energy in eV, times 0.86 for how fully 300 K excites the phonons, and times 0.96 for the rest: the current favours the states that scatter least, and the bands change within kT of the Fermi level. The rise with temperature and the value at 77 K are by Ziman's formula, which at 77 K lay 10 to 80% above the full Boltzmann equation in our tests.", "The wire is a square one along a, the best of three directions at right angles, whose walls scatter every electron diffusely. Wires in other directions may differ: in our two tests on cubic metals, they gave up to 7% more in NiAl, and about twice as much in ReO₃.", "The mean free path isn't scaled to the converged plasma energy, and its convergence with the mesh for the Fermi surface wasn't checked. With an eighth of the points on the mesh for the Fermi surface, the resistivity comes out 3% lower, and changes by up to 4% along single directions, and the wire's differs by 14%. The full mesh's density of states is within 3% of the converged one. The phonons' own mesh wasn't refined. At q = (0.5, 0, 0.5) in the reciprocal axes of the cell that is given, where a distortion would double the primitive cell, the phonons are merely interpolated, so an instability there could be missed."]}, "run_times": {"this_property": ["PBEsol single point, 2 runs (5 atoms): 5 s (100 k-points) and 8 s (972 k-points) on 4 vCPUs (AMD EPYC).", "PBEsol relaxation (5 atoms, 400 k-points, 6 steps): 11 s on 4 vCPUs (AMD EPYC).", "PBEsol+SOC DFPT electron–phonon coupling with its ground state, Boltzmann resistivity and Eliashberg equations (5 atoms, 432 k-points, 16-point q-mesh, 8,192-point fine k- and q-mesh): 51 min on 60 vCPUs (AMD EPYC).", "Together these used 51 vCPU-hours."]}}